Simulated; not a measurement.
{"formula": "LiCeOTe", "space_group": "P4/nmm", "property": "effective masses", "method": {"name": "r²SCAN without spin–orbit coupling or phonons, as the bare bands' conductivity masses, averaged over each edge's carriers at 300 K", "program": "The DFT code and BoltzTraP2 26.3.1"}, "notes": ["A carrier's mass is the harmonic mean over directions.", "The distance to the next band is the least at one k-point, among the states within 0.1 eV of the edge.", "The masses are averaged over magnetic domains.", "Spin–orbit coupling on its heavy atoms can change the masses markedly.", "The moments are held in their order, which a real crystal may have lost at 300 K. Another order, even of nearly the same energy, can halve or double a heavy mass.", "Values are capped at 50 mₑ. A heavier mass is only rough, and the interpolation's noise can make it far too light.", "The remaining notes are on the crystal's structure and ground state.", "r²SCAN leaves the 4f electron of trivalent Ce at the Fermi level, which can make an insulator a metal. A partly filled 4f shell has several states in r²SCAN, and a calculation can end in one that is up to 0.1 eV per atom above the lowest.", "r²SCAN can choose the wrong magnetic order, or give one to a crystal that really has none."], "caution": "Some of these results are doubtful; see the notes after them.", "values": {"electron_mass_mₑ": 6.2, "electron_masses_by_direction_mₑ": {"in the ab plane": 4.3, "along c": "over 50"}, "electron_density_of_states_mass_mₑ": 7.3, "effective_density_of_conduction_states_at_300_K_per_cm3": 4.9e+20, "distance_to_the_next_conduction_band_of_its_spin_eV": 0.0, "hole_mass_mₑ": "over 50", "hole_masses_by_direction_mₑ": {"in the ab plane": "over 50", "along c": "over 50"}, "hole_density_of_states_mass_mₑ": 33, "effective_density_of_valence_states_at_300_K_per_cm3": 4.8e+21, "distance_to_the_next_valence_band_of_its_spin_eV": 0.0}, "structure": {"origin_choice": 2, "cell": {"a": 4.196, "c": 9.62}, "sites": [["Li", "2a", 0.75, 0.25, 0], ["Ce", "2c", 0.25, 0.25, 0.3823], ["O", "2b", 0.75, 0.25, 0.5], ["Te", "2c", 0.25, 0.25, 0.8164]], "relaxed_in": "r²SCAN", "starting_structure": "a calculated one from the Open Quantum Materials Database"}, "ground_state": {"method": "r²SCAN", "program": "dft", "energy_above_hull_meV_per_atom": 10, "magnetic_order": "antiferromagnetic", "kind_of_order_is_decided_in_this_method": false}, "notes_on_the_results": {"notes": ["Electrons: 4.26 mₑ in the ab plane and 63 along c, with a harmonic mean of 6.18. Their density-of-states mass, with all bands and valleys, is 7.27 mₑ. At the edge's own wavevector, the next band of its spin lies 0.06 eV higher. Among the states within 0.1 eV of the edge, that vertical distance falls to zero.", "Holes: 130 mₑ in the ab plane and 1100 along c, with a harmonic mean of 180. Their density-of-states mass, with all bands and valleys, is 33.3 mₑ. At the edge's own wavevector, the next band of its spin lies 0.07 eV lower. Among the states within 0.1 eV of the edge, that vertical distance falls to zero.", "HSE06 puts a band edge in another valley, so the masses may differ from these.", "The gap of these bands, 0.81 eV, is well under HSE06's, 2.81, so their edges may be other states than the real ones, or have other shapes.", "The conduction band may be cerium's 4f, which r²SCAN misplaces.", "The magnetic cell is twice as large as the crystal's primitive cell. That folds the bands, so the next band can be the same one, brought from another wavevector.", "The remaining notes are on the crystal's structure and ground state.", "The magnetic order is undecided, since the states that were compared may fill their orbitals differently.", "In its magnetic order, a distortion shifts atoms by up to 0.02 Å, which is averaged out in the structure that is given.", "Beside the open 4f shell of trivalent Ce, the gap in r²SCAN usually opens at the 4f levels, and one of this size was typically a third of HSE06's in our tests."], "on_the_method": {"known_error": "We have no test on magnets or on bands as narrow as its electrons' and holes', whose masses depend strongly on the functional, and whose real carriers often hop as small polarons."}}, "run_times": {"this_property": ["r²SCAN single point with band energies, 6 runs (16 atoms, 120 k-points, spin-polarised): from 4.2 min (bands at 196 k-points) to 18 min (bands at 320 k-points) on 16 vCPUs, summing to 57 min.", "BoltzTraP2, band interpolation and Boltzmann transport (16 atoms, 20 bands, 328 irreducible k-points): 7 s on 4 vCPUs (Intel Xeon).", "Together these used 15 vCPU-hours."]}}